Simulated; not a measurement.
{"formula": "Ti3PdO", "space_group": "I4/mcm", "property": "magnetic ground state among collinear orders", "method": {"name": "r²SCAN", "program": "dft", "known_error": "On metals with no moment on V to Ni or in an f shell in our tests, it told rightly whether a magnet has a net moment or is an antiferromagnet in 4 of 7, gave moments to 7 of 18 that have no magnetic order, and made weak magnets' moments several times too large. Its competing phases and elements may have used any of our builds. Put on one zero, their energies agreed within 0.13 meV per atom in nine of ten, but about one magnetic run in fifty ended in another state."}, "notes": ["The moments are spins alone, and a site's is that within a sphere whose radius is about 0.4 of its atom's shortest bond.", "A label such as Ti1 counts that element's sites, in the structure's order.", "The polarisation is averaged over about 0.1 eV."], "caution": "Some of these results are doubtful; see the notes after them.", "structure": {"cell": {"a": 5.67, "c": 8.5}, "sites": [["Ti", "4a", 0, 0, 0.25], ["Ti", "8h", 0.203, 0.703, 0], ["Pd", "4b", 0, 0.5, 0.25], ["O", "4c", 0, 0, 0]], "relaxed_in": "r²SCAN", "starting_structure": "a calculated one from the Materials Project"}, "values": {"magnetic_order": "ferromagnetic", "kind_of_order_is_decided_in_this_method": false, "net_moment_μB_per_formula_unit": 1.32, "magnetisation_T": 0.23, "site_moments_μB": {"Ti1": 0.37, "Ti2": 0.22, "Pd": 0.09}, "spin_polarisation_at_fermi_level_percent": 19, "list_of_orders": [{"order": "parallel spins", "energy_meV_per_magnetic_atom": 0}, {"order": "spins opposed in all of the Ti1–Ti1 pairs at 4.01 Å and all at 4.25 Å (0.6 μB on only 1/3 of the Ti)", "energy_meV_per_magnetic_atom": 4.3}, {"order": "spins opposed in all of the Ti2–Ti2 pairs at 4.32 Å (0.2 μB on only 2/3 of the Ti)", "energy_meV_per_magnetic_atom": 6.1}]}, "ground_state": {"method": "r²SCAN", "program": "dft", "energy_above_hull_meV_per_atom": 20}, "notes_on_the_results": {"notes": ["By their coarse meshes of k-points, the list's energies can be several meV off.", "The magnetic order is undecided, since the lowest states are too close to rank with confidence. One of them has opposed spins and no net moment, and the values are for another. The pairs that O bridges at over 140° are Ti–O–Ti at 4.08 Å (180°) and 4.25 Å (180°). DFT often gives a metal weak moments that the real one lacks, so this one's may not be real.", "This is the lowest state found from 17 collinear starts. The list's distances and energies, per Ti, are from rougher runs with fewer k-points, on the structure relaxed from parallel spins. With the two compared states relaxed and with the full k-points, the best other state lies 3.9 meV per Ti higher. The list leaves out further states, from +6.1 up."]}}